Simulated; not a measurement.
{"what": "Modifying a surface, as before an etch: H replaced by Cl, on 4H-SiC(000-1), with one H on each top C atom", "coverage": "6 exchanges in the cell, which is 6.1 per nm², or 1/2 for each (1×1) cell of the unreconstructed face", "series": "The coverage changes, through 1, 3, 6, 9 and 12 in the cell.", "method": "Plane-wave PAW DFT in our DFT code, with a smooth cutoff centred on 570 eV, a Γ-centred 3×3 mesh, a dipole correction, and Gaussian smearing of 0.02 eV, extrapolated to zero. Slabs and gases were relaxed in r²SCAN+rVV10. RPBE, rev-vdW-DF2 and HSE06 are single points on the r²SCAN+rVV10 structures and lattice, and of those only rev-vdW-DF2 has dispersion. The cell keeps the untreated lattice, so a modified layer can be strained. Energies have no zero-point, thermal or spin–orbit terms, and none is a barrier. Each slab's energy had a search for lower electronic states, spin-polarised ones included (a lighter one in HSE06). Each gas is the lowest of a few shapes, in each functional's own lowest spin, which needn't be the measured ground state.", "starting_surface": "C₄₈H₂₄Si₄₈, over 98.3 Å². The slab was cut from the bulk crystal, with 4 bilayers and an H-capped back. The lowest bilayer and its H are held. It ends on a hexagonally stacked bilayer, which is one of this polytype's two sorts of terrace.", "search": "Basin hopping with short anneals, on the learned potentials PET-MAD-XS and PET-MAD-S (1.6), which have no spin, tried 11,697 structures, with the added atoms on the surface, in its bonds and beneath it. The lowest structures at a lower coverage (repeated at other sites), at a neighbouring coverage (after a further search) and with other added elements were also tried here, first on a learned potential. The surface's own atoms could move, but none was added or lost beyond the exchange, which fixes only the net composition. A structure didn't count if a molecule had come off (but for a hydride that hydrogen bonds hold), if two like added atoms had bonded, if one lay among the held atoms, or if it stood over 6 Å above the starting top. DFT calculated 16 of them and relaxed 8, with PET-MAD-S choosing the optimiser's steps. The lowest in this cell needn't be the real surface's form, nor one that it can reach.", "known_errors": "This kind's check against measurements passed for structures, and missed for energies and levels. In r²SCAN+rVV10, 25 bond lengths of adatoms on metals, Si and Ge were off by a mean 1.3% (0.03 Å), and the commonest site was right in all 30 layers, though for I on Ni(100) the lowest structure was a rebuilt one, and not the measured overlayer. It overbound H, O, Cl and I on metals by a mean 12% of the bond to the free atom (0.41 eV in 14 cases, against a mark of 8%), and by 28% in the four with a halogen. On those 14, rev-vdW-DF2 erred by 12% and RPBE by 5%. They take the lowest calculated coverage, which can be below the measured one. In r²SCAN+rVV10, eight changes of a work function, ionisation energy or electron affinity were off by a mean 38% (0.51 eV, against a mark of 25%), and 11 of 12 measured signs were right. The largest error was 87% (2.6 eV), for O on diamond, where the search found a rebuilt layer that the real surface needn't have. No binding energy was checked on a semiconductor. Against nine measured enthalpies of reactions among main-group gases, the bare electronic energies were off by a mean 2% (0.16 eV) in r²SCAN+rVV10, 8% in RPBE, 5% in rev-vdW-DF2 and 2% in HSE06. Against four of tungsten's fluorides, which also lack spin–orbit coupling, r²SCAN+rVV10 overbound by a mean 7% (0.9 eV). Removal energies haven't been checked against measurements, and aren't etch rates. They can jump by several eV between coverages, with how well the hole heals. Of about 1,600 whose remaining atoms another calculation also reached, a fifth were over 10% lower with the rest in its lowest known form. RPBE's removal energies can be far below the others'. In one test each on Si, TiN and HfO₂, relaxing the slabs in RPBE at its own volume raised them by 1, 5 and 19% (up to 0.65 eV), which closed under a fifth of that difference. A second search, twice as hard and from another seed, ended over 0.05 eV a cell above or below the first in 3 of 78 plain overlayers, and in 33 of 76 rebuilt layers. Those 33 differed by a median 3% of the mean reaction energy (0.04 eV), and four by over 10%. On the same structures and one k-point, VASP differed from our DFT code by a mean 0.7% in both 173 reaction energies (0.01 eV) and 100 removal energies (0.03 eV).", "lowest_structure_in_r²SCAN+rVV10": "The added atoms lie on the surface, and break none of its back bonds.", "reaction_energies_eV (negative is downhill)": [{"reaction": "H(surface) + HCl(g) → Cl(surface) + H₂(g)", "mean_from_the_starting_surface": {"r²SCAN+rVV10": 0.94, "RPBE": 1.24, "rev-vdW-DF2": 0.81, "HSE06": 1.21}, "methods_on_its_sign": "they agree", "mean_from_3_to_6_in_the_cell": {"r²SCAN+rVV10": 1.16, "RPBE": 1.5, "rev-vdW-DF2": 1.03, "HSE06": 1.44}}, {"reaction": "H(surface) + 1/2 Cl₂(g) → Cl(surface) + 1/2 H₂(g)", "mean_from_the_starting_surface": {"r²SCAN+rVV10": -0.02, "RPBE": 0.34, "rev-vdW-DF2": -0.05, "HSE06": 0.23}, "methods_on_its_sign": "they disagree"}], "taking_off_an_atom": {"about": "The energy to take one atom of the surface into the gas, alone or with ligands from within 5 Å. PET-MAD-S ranked up to 12 unlike atoms that have enough within that reach, mostly with only their own and the nearest others, and DFT relaxed what the easiest of those left behind. That had no further search, so each value is an upper bound on its reaction's energy in this cell. A lone atom was taken from a modified site. Bonds and moves are net changes, since a like atom can drop into the hole. Only these products were tried.", "from_this_surface": [{"leaves_as": "SiCl₄(g)", "its_unpaired_electrons_in_r²SCAN+rVV10": 0, "energy_eV": {"r²SCAN+rVV10": 3.44, "RPBE": 1.11, "rev-vdW-DF2": 3.44, "HSE06": 2.89}, "methods_on_the_sign": "they agree", "bonds_cut": {"C–Si": 4, "C–Cl": 4}, "net_bonds_gained_by_the_rest": {"C–C": 3, "C–Si": -2}, "its_ligands": "It had none of its 4 ligands, and took 4 from other atoms.", "atoms_tried": 1, "largest_move_of_the_rest_Å": 2.38}], "from_the_starting_surface": [{"leaves_as": "Si(g)", "its_unpaired_electrons_in_r²SCAN+rVV10": 2, "energy_eV": {"r²SCAN+rVV10": 12.43, "RPBE": 11.65, "rev-vdW-DF2": 12.36, "HSE06": 12.65}, "methods_on_the_sign": "they agree", "bonds_cut": {"C–Si": 4}, "atoms_tried": 1, "largest_move_of_the_rest_Å": 0.59, "with_the_rest_in_its_lowest_known_form": {"about": "Another calculation reached a lower structure of the remaining atoms, by taking SiH₄ off the surface with added H (4 in the cell). Getting there from this one may take several hops, which weren't calculated.", "energy_eV": {"r²SCAN+rVV10": 11.87, "RPBE": 10.19, "rev-vdW-DF2": 10.94, "HSE06": 11.71}}}], "gave_no_value": ["CCl₄"]}, "the_modified_layer": {"about": "All in r²SCAN+rVV10, as means over each group. For the surface's own atoms, two numbers are the values before and after the modification. Bonds are judged by distance. A back bond joins two of the starting surface's atoms, other than H and terminal groups, and counts as broken once it's 25% longer or another atom has gone into it. ICOHP (more negative for a stronger covalent bond, and not a bond energy) and the bond order ICOBI come from our DFT code's own, still provisional projection, and compare only between bonds of the same elements. Bader's charges are left out where their basins are in doubt. Löwdin's depend on the projection, and show only trends.", "added_atoms": [{"atoms": "6 Cl, bonded to 1 C", "height_over_those_Å": 1.81, "Bader_charge_e": -0.27, "Löwdin_charge_e": -0.04, "Cl–C": {"length_Å": 1.826, "ICOHP_eV": -7.15, "ICOBI": 0.93}}], "lowest_and_highest_added_atom_over_the_starting_top_Å": [0.71, 0.71], "mean_distance_to_the_nearest_like_added_atom_Å": {"Cl": 3.3}, "the_surface's_atoms": [{"atoms": "6 C, bonded to 1 Cl of the added atoms", "rise_Å": 0.0, "Bader_charge_e": [-2.19, -1.96], "change_of_Löwdin_charge_e": 0.24, "back_bonds_an_atom": {"before": 3.0, "kept": 3.0}, "kept_back_bonds": {"to": "Si", "length_Å": [1.873, 1.883], "ICOHP_eV": [-7.27, -7.18], "ICOBI": [0.843, 0.822]}}], "broken_back_bonds_in_the_cell": 0}, "levels_eV": {"about": "The edges are the highest filled and lowest empty levels on the mesh, from the vacuum over the top face. The whole slab's are often states of its untreated back, so the upper half's take only levels with a third or more of their weight above about the starting slab's middle, and can jump by 1 eV or more as a level crosses that share. They are a thin slab's, which may be surface states, and aren't the bulk's ionisation energy or electron affinity.", "edges": {"r²SCAN+rVV10": {"before": {"whole_slab": [-4.09, -1.16], "upper_half": [-4.09, -1.16]}, "after": {"whole_slab": [-6.03, -3.25], "upper_half": [-6.03, -3.25]}}, "HSE06": {"before": {"whole_slab": [-4.46, -0.96], "upper_half": [-4.46, -0.96]}, "after": {"whole_slab": [-6.43, -3.05], "upper_half": [-6.43, -3.05]}}}, "rise_of_the_vacuum_level_over_the_held_atoms'_potential": {"r²SCAN+rVV10": 1.98, "RPBE": 1.88, "rev-vdW-DF2": 1.84, "HSE06": 1.99}}, "other_structures": {"others_that_r²SCAN+rVV10_relaxed_to_within_0.01_to_0.2_eV_a_cell": 1, "some_with_other_sites_or_bonds (which needn't be the next lowest)": [{"r²SCAN+rVV10_energy_above_this_one_eV_a_cell": 1.5, "added_atoms": "5 Cl bonded to 1 C; 1 Cl bonded to 1 Si. Broken bonds of the surface's own: 1. New ones: 1."}]}, "structure": {"about": "Relaxed in r²SCAN+rVV10, in Cartesian Å, and without its 72 deepest atoms.", "cell": [[10.652, 0.0, 0.0], [-5.326, 9.225, 0.0], [0.0, 0.0, 30.0]], "added": ["Cl 0.20 6.27 13.45", "Cl 0.20 2.96 13.45", "Cl 7.99 1.31 13.45", "Cl 5.12 2.96 13.45", "Cl 5.13 6.26 13.45", "Cl -2.66 7.92 13.45"], "others": ["H 7.99 4.61 12.80", "H 5.33 0.01 12.73", "H 2.65 4.61 12.73", "H 5.33 9.21 12.73", "H 2.66 7.69 12.71", "H 2.66 1.54 12.71", "C 7.99 4.61 11.70", "C 0.02 3.06 11.64", "C 0.02 6.16 11.64", "C -2.66 7.71 11.64", "C 7.99 1.51 11.64", "C 5.30 3.06 11.64", "C 5.30 6.16 11.64", "C 5.33 9.22 11.63", "C 2.66 4.61 11.63", "C 5.33 0.01 11.63", "C 2.66 7.69 11.61", "C 2.66 1.54 11.61", "Si -0.89 4.61 11.09", "Si 7.10 6.14 11.09", "Si 7.10 3.08 11.09", "Si 9.78 1.52 11.04", "Si -0.88 7.71 11.04", "Si 4.41 4.61 11.04", "Si 4.42 1.51 11.02", "Si 4.42 7.71 11.02", "Si 1.76 9.20 11.02", "Si 1.76 0.02 11.02", "Si 1.80 6.15 11.02", "Si 1.80 3.07 11.02", "C -0.88 4.61 9.18", "C 7.10 3.07 9.18", "C 7.10 6.15 9.18", "C 9.76 1.54 9.15", "C -0.89 7.68 9.15", "C 4.44 4.61 9.15", "C 1.78 6.15 9.13", "C 4.44 1.53 9.13", "C 4.44 7.69 9.13", "C 1.77 9.22 9.13", "C 1.77 0.00 9.13", "C 1.78 3.08 9.13"]}, "run_times": ["r²SCAN+rVV10 relaxation of the starting surface in our DFT code, with other functionals' single points (120 atoms): 1,054 s on 16 vCPUs (Intel Xeon).", "r²SCAN+rVV10 relaxations of a gas in our DFT code, with other functionals' single points, 5 runs (1 to 5 atoms): 29 to 470 s each on 8 vCPUs (AMD EPYC).", "relaxations with the treatment undone, on the learned potential PET-MAD-S (1.6): 135 s on 16 vCPUs (AMD EPYC).", "r²SCAN+rVV10 relaxations of the surfaces that products leave behind, in our DFT code, with other functionals' single points, 3 runs (115 to 119 atoms): 312 to 2,658 s each on 16 vCPUs (AMD EPYC, Intel Xeon).", "HSE06 single points in our DFT code, from r²SCAN+rVV10's states, 2 runs (115 to 120 atoms): 54 to 65 s each on one H100.", "basin hopping on the learned potentials PET-MAD-XS and PET-MAD-S (1.6), 3 runs (120 atoms): 1,497 to 1,828 s each on 16 vCPUs (AMD EPYC, Intel Xeon).", "r²SCAN+rVV10 relaxations of a coverage's candidates in our DFT code, with other functionals' single points (120 atoms): 1,510 s on 16 vCPUs (AMD EPYC).", "relaxations with a learned potential, and not DFT, 3 runs (120 atoms): 1 s each on one shared H100."]}